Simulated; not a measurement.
{"formula": "CaAl2Si6O16", "space_group": "P1", "property": "refractive index and optical absorption", "method": {"name": "r²SCAN by independent particles, moved to HSE06's gap, without excitons, local fields, phonons or spin–orbit coupling", "program": "dft", "known_error": "In our tests on 54 crystals with direct gaps over 1.2 eV, it missed the refractive index measured below the gap by 3% on average, while Abbe numbers were about a quarter too high, and absorption near the edge was often only half the measured."}, "notes": ["The onsets share the error of HSE06's gap. In our tests on 19 crystals other than halides to which it gave over 6 eV, HSE06 missed the measured gap, mostly an edge of absorption, by 0.65 eV on average, and was usually too narrow.", "The remaining notes are on the crystal's structure and ground state.", "The gap in r²SCAN is typically 20 to 30% too narrow, by our tests."], "values": {"refractive_index_at_long_wavelengths": 1.51, "electronic_permittivity": 2.27, "refractive_index_at_589_nm": 1.51, "refractive_index_at_589_nm_by_polarisation": {"at 24° from a": 1.5, "nearly perpendicular to the ac plane": 1.52, "at 25° from c": 1.52}, "birefringence_at_long_wavelengths": 0.018, "birefringence_at_589_nm": 0.019, "abbe_number": 80, "onset_of_direct_absorption_at_1_per_μm_eV": 7.56, "onset_above_band_gap_eV": 1.16, "onset_of_direct_absorption_at_10_per_μm_eV": 8.67, "direct_absorption_at_589_nm_per_μm": 0, "efficiency_of_an_ideal_solar_cell_0.5_μm_thick_by_direct_absorption_percent": 0.0}, "structure": {"cell": {"a": 4.846, "b": 8.372, "c": 8.674, "alpha": 89.61, "beta": 89.75, "gamma": 89.21}, "sites": [["Ca", "1a", 0.0194, 0.0132, -0.0132], ["Al", "1a", 0.0005, 0.8516, 0.6662], ["Al", "1a", 0.7959, 0.717, 0.1661], ["Si", "1a", 0.0412, 0.2319, 0.6693], ["Si", "1a", 0.2878, 0.2118, 0.3312], ["Si", "1a", 0.3, 0.8496, 0.3336], ["Si", "1a", 0.5184, 0.7317, 0.8471], ["Si", "1a", 0.5586, 0.3628, 0.8394], ["Si", "1a", 0.7839, 0.3459, 0.1596], ["O", "1a", 0.0371, 0.2193, 0.2026], ["O", "1a", 0.0796, 0.8428, 0.1909], ["O", "1a", 0.1589, 0.2596, 0.4969], ["O", "1a", 0.1447, 0.8226, 0.4918], ["O", "1a", 0.2215, 0.8202, 0.8274], ["O", "1a", 0.2882, 0.2595, 0.7954], ["O", "1a", 0.4164, 0.0351, 0.3245], ["O", "1a", 0.4682, 0.5408, 0.884], ["O", "1a", 0.5308, 0.332, 0.2812], ["O", "1a", 0.5522, 0.7304, 0.3078], ["O", "1a", 0.6702, 0.8125, -0.0049], ["O", "1a", 0.6871, 0.2685, 0.9924], ["O", "1a", 0.703, 0.748, 0.6965], ["O", "1a", 0.7903, 0.3575, 0.7044], ["O", "1a", 0.8968, 0.5199, 0.1403], ["O", "1a", 0.9309, 0.0567, 0.7088]], "relaxed_in": "r²SCAN", "starting_structure": "a calculated one from the Materials Project"}, "ground_state": {"method": "r²SCAN", "program": "dft", "energy_above_hull_meV_per_atom": 43, "magnetic_order": "none"}, "notes_on_the_results": {"notes": ["Every transition is moved up by 1.14 eV, which makes the least direct gap 6.41 eV, as in HSE06. That is also its band gap, to within 0.02 eV.", "The transition across r²SCAN's least direct gap, at Γ, is weak: its Kane energy 2|p|²/m is 0.02 eV, as a mean over polarisations. The first transition at that point whose mean Kane energy is 1 eV or more lies 2.22 eV higher.", "Direct absorption that is under 1 per μm, but can still matter in a thick piece, begins at the least direct gap of 6.41 eV.", "Some polarisation reaches 1 per μm at 7.21 eV, and at 7.71 eV all of them do, a spread of 0.50 eV. The first polarisation lies at 30° from c and the last at 33° from b, 81° apart.", "Up to 13 eV, the mean ε₂, smoothed, has a peak of 2.5 at 12.1 eV."]}, "run_times": {"this_property": ["HSE06 single point with band energies (25 atoms, 16 k-points, bands at 5 k-points): 48 s on 16 vCPUs (AMD EPYC).", "r²SCAN single point with independent-particle optics, 2 runs (25 atoms, 48 k-points): 26 s (1 k-point for the optics, 53 empty bands) and 3.9 min (81 empty bands) on 16 vCPUs (AMD EPYC).", "Together these used 81 vCPU-minutes."]}}